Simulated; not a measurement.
{"material": "amorphous Zr₀.₈Ca₀.₂O₁.₈ on 4H-SiC", "family": "amorphous insulators on GaN and silicon carbide", "design": {"channel": "4H-SiC", "host": "Zr", "guest": "Ca", "share": 0.2, "nitrogen": 0}, "what": "one cell of amorphous Zr₀.₈Ca₀.₂O₁.₈", "formula": "Ca7Zr28O63", "method": "Quenched from the melt with the learned potential PET-MAD, which also gave the vibrations, and relaxed with its cell in r²SCAN (our DFT code). The gap with vibrations is from one snapshot, so its difference from the gap at rest is noisy. A gap is at Γ. It passes over one filled level for every 20 anions, and up to as many empty ones that are spread over fewer than ten atoms. The optical permittivity is from r²SCAN in VASP.", "check_against_measurements": {"summary": "Barriers for holes were compared with 18 photoemission values from three groups, mostly of simple oxides on GaN. A change of insulator within one group's values was 0.63 eV off, against 1.03 eV for predicting no change, but among the metal oxides alone it was hardly better than predicting no change. Barriers for electrons failed the same check (1.6 eV off, no better than no change), and oxynitrides, the interface's own dipole and the other properties are unchecked.", "properties": {"barrier for holes": {"bar": "missed, with an error in a change of 0.63 eV, where 0.5 was allowed and predicting no change gives 1.03", "least_change_taken_as_resolved": "0.65 eV"}}, "failed": {"barrier for electrons": "an error in a change of 1.63 eV, against a bar of 0.50 and 1.60 for predicting no change"}}, "known_limit": "Against 12 measured cases on GaN and SiC, ten of this method's conduction edges were within about 0.8 eV, as often high as low. MgO's was about 3 eV too low, and that of an oxide of Al and Ti 1.5 eV too high. So a change in the barrier for electrons between insulators was no better than predicting none.", "caveats": ["By our own rule, a cell is partly crystallised if its cations' strongest Bragg peak is over half a perfect crystal's. Glassy ones have 0.15 to 0.4 of it, and some lie between.", "The hybrid's gaps of these glasses can miss those of real films by about 2 eV either way. Silica's is 9.9 eV against a measured 8.9 (Afanas'ev and Stesmans, 2000), and MgO's barriers on GaN are 2.3 eV for holes and 0.1 for electrons, against a measured 1.2 and 2.8 (Supardan and colleagues, 2019)."], "quench_ps": 14.1, "partly_crystallised": false, "density_g_cm3": 4.707, "optical_permittivity_zz": 4.137, "gap_ev": {"r2scan": 4.426, "hse06": 5.485, "dielectric_dependent_pbe0": 6.172, "dielectric_dependent_pbe0_with_vibrations": 5.877}, "cations": {"Ca": {"anions_around": 6.143, "median_bond_angstrom": 2.38}, "Zr": {"anions_around": 6.143, "median_bond_angstrom": 2.108}}, "largest_force_left_ev_angstrom": 0.028, "structure_from_learned_potential": {"lattice_angstrom": [[11.065, 0.0, 0.0], [0.0, 11.065, 0.0], [0.0, 0.0, 11.065]], "sites_fractional": [["O", 0.4459, 0.408, 0.2011], ["Zr", 0.4465, 0.0089, 0.5045], ["Zr", 0.6022, 0.4606, 0.2905], ["Zr", 0.0541, 0.4044, 0.0405], ["O", 0.3009, 0.1079, 0.8168], ["O", 0.3396, 0.9935, 0.0564], ["O", 0.1883, 0.5578, 0.0821], ["Zr", 0.7105, 0.1759, 0.32], ["Ca", 0.7131, 0.8747, 0.3738], ["Zr", 0.6993, 0.1114, 0.6195], ["O", 0.0791, 0.9517, 0.6946], ["O", 0.1266, 0.0728, 0.4746], ["Zr", 0.181, 0.4286, 0.7568], ["Zr", 0.9053, 0.5811, 0.7729], ["O", 0.0456, 0.2087, 0.6883], ["O", 0.8023, 0.9763, 0.7134], ["O", 0.7661, 0.3399, 0.2319], ["O", 0.9169, 0.2984, 0.9863], ["Zr", 0.4358, 0.2249, 0.2023], ["O", 0.899, 0.6564, 0.5853], ["Zr", 0.1576, 0.6795, 0.9284], ["Ca", 0.5028, 0.1902, 0.8394], ["O", 0.0439, 0.353, 0.2139], ["O", 0.2043, 0.5689, 0.6134], ["O", 0.9002, 0.8989, 0.4768], ["Zr", 0.7131, 0.5932, 0.5403], ["O", 0.5515, 0.6451, 0.2874], ["O", 0.841, 0.9806, 0.9926], ["O", 0.3659, 0.7351, 0.1513], ["Zr", 0.701, 0.8662, 0.847], ["O", 0.1028, 0.773, 0.5195], ["O", 0.4068, 0.0695, 0.3128], ["Zr", 0.4533, 0.6783, 0.4463], ["O", 0.0808, 0.0702, 0.9864], ["O", 0.6021, 0.15, 0.1581], ["O", 0.8379, 0.7544, 0.7918], ["Zr", 0.9396, 0.8497, 0.6549], ["O", 0.2824, 0.5528, 0.8439], ["O", 0.2615, 0.3077, 0.663], ["O", 0.6322, 0.0496, 0.4496], ["O", 0.186, 0.3277, 0.9287], ["Zr", 0.0599, 0.5787, 0.5141], ["O", 0.2986, 0.6066, 0.3729], ["O", 0.6021, 0.0148, 0.918], ["O", 0.7994, 0.4483, 0.6371], ["Ca", 0.4343, 0.3411, 0.5533], ["O", 0.4154, 0.2385, 0.014], ["O", 0.9973, 0.4052, 0.4494], ["Ca", 0.1158, 0.2007, 0.3149], ["O", 0.6308, 0.5787, 0.7068], ["O", 0.5528, 0.7885, 0.8013], ["Zr", 0.3701, 0.9143, 0.2181], ["O", 0.0771, 0.7916, 0.0514], ["O", 0.6329, 0.7466, 0.505], ["O", 0.5604, 0.2801, 0.3581], ["O", 0.5573, 0.8826, 0.1916], ["O", 0.6535, 0.3087, 0.925], ["O", 0.2513, 0.208, 0.1729], ["Zr", 0.0679, 0.9247, 0.4035], ["O", 0.2812, 0.7839, 0.84], ["O", 0.7773, 0.0207, 0.2408], ["O", 0.0428, 0.6104, 0.3244], ["O", 0.0169, 0.4594, 0.6741], ["O", 0.7698, 0.5342, 0.3739], ["Zr", 0.5572, 0.6947, 0.1086], ["Zr", 0.9211, 0.3068, 0.5985], ["Zr", 0.2077, 0.1144, 0.6498], ["Zr", 0.2527, 0.1477, 0.9948], ["O", 0.6533, 0.5269, 0.1198], ["Ca", 0.3747, 0.4436, 0.0049], ["Zr", 0.9204, 0.4703, 0.2836], ["O", 0.6854, 0.8007, 0.0221], ["Zr", 0.9972, 0.9515, 0.083], ["O", 0.3096, 0.9382, 0.624], ["Zr", 0.4656, 0.6198, 0.7857], ["O", 0.4214, 0.8526, 0.4043], ["Ca", 0.9276, 0.1314, 0.8517], ["O", 0.4795, 0.4284, 0.7855], ["O", 0.3945, 0.696, 0.625], ["Zr", 0.2266, 0.7754, 0.6621], ["O", 0.8148, 0.2035, 0.4797], ["O", 0.5901, 0.2591, 0.6529], ["O", 0.4816, 0.6165, 0.9671], ["O", 0.3499, 0.1535, 0.5319], ["O", 0.0249, 0.0167, 0.249], ["O", 0.0413, 0.5308, 0.8933], ["Zr", 0.2092, 0.6673, 0.2342], ["O", 0.9092, 0.511, 0.1069], ["O", 0.7859, 0.4986, 0.8791], ["O", 0.5484, 0.5079, 0.4761], ["Zr", 0.765, 0.3981, 0.0358], ["Zr", 0.6642, 0.3959, 0.762], ["Ca", 0.4134, 0.9348, 0.8326], ["O", 0.0648, 0.7161, 0.7614], ["O", 0.8037, 0.2322, 0.7254], ["O", 0.5439, 0.025, 0.6684], ["O", 0.1974, 0.8478, 0.2835], ["Zr", 0.6699, 0.991, 0.0909]]}, "structure_after_r2scan": {"lattice_angstrom": [[11.17, -0.103, -0.005], [-0.103, 10.96, -0.033], [-0.005, -0.033, 11.074]], "sites_fractional": [["O", 0.4509, 0.4094, 0.1981], ["Zr", 0.4414, 0.0077, 0.504], ["Zr", 0.6062, 0.4623, 0.2886], ["Zr", 0.0543, 0.4019, 0.0435], ["O", 0.2999, 0.1063, 0.8164], ["O", 0.3353, 0.9935, 0.0602], ["O", 0.1917, 0.5533, 0.0835], ["Zr", 0.7071, 0.1759, 0.3203], ["Ca", 0.7166, 0.8746, 0.3756], ["Zr", 0.697, 0.1085, 0.6173], ["O", 0.0591, 0.985, 0.7088], ["O", 0.122, 0.074, 0.4762], ["Zr", 0.1696, 0.4182, 0.7542], ["Zr", 0.9147, 0.5959, 0.786], ["O", 0.0569, 0.2355, 0.6939], ["O", 0.7943, 0.9737, 0.7084], ["O", 0.7661, 0.3429, 0.2332], ["O", 0.9162, 0.2964, 0.9883], ["Zr", 0.436, 0.2252, 0.2011], ["O", 0.8929, 0.6606, 0.5969], ["Zr", 0.1695, 0.6775, 0.9321], ["Ca", 0.5017, 0.1952, 0.8395], ["O", 0.0407, 0.3531, 0.2165], ["O", 0.1935, 0.5679, 0.6084], ["O", 0.9011, 0.8988, 0.4784], ["Zr", 0.7147, 0.595, 0.5415], ["O", 0.551, 0.6453, 0.2843], ["O", 0.839, 0.9803, 0.9905], ["O", 0.3624, 0.7322, 0.1497], ["Zr", 0.7024, 0.8688, 0.8471], ["O", 0.097, 0.7811, 0.5336], ["O", 0.4014, 0.0702, 0.3133], ["Zr", 0.458, 0.6755, 0.4442], ["O", 0.0796, 0.0696, 0.9893], ["O", 0.6, 0.1495, 0.1582], ["O", 0.8495, 0.7669, 0.8046], ["Zr", 0.9436, 0.8597, 0.6598], ["O", 0.2815, 0.5431, 0.8367], ["O", 0.2724, 0.3125, 0.6669], ["O", 0.627, 0.0488, 0.4466], ["O", 0.1809, 0.3232, 0.929], ["Zr", 0.0466, 0.5829, 0.518], ["O", 0.3027, 0.6017, 0.372], ["O", 0.6025, 0.0152, 0.9165], ["O", 0.7843, 0.4333, 0.6117], ["Ca", 0.4407, 0.34, 0.5546], ["O", 0.4145, 0.238, 0.0129], ["O", 0.9914, 0.4085, 0.4491], ["Ca", 0.1144, 0.1978, 0.3103], ["O", 0.6402, 0.5807, 0.7102], ["O", 0.5557, 0.7859, 0.8004], ["Zr", 0.3689, 0.9118, 0.2186], ["O", 0.0816, 0.7905, 0.0478], ["O", 0.6308, 0.7473, 0.5041], ["O", 0.5601, 0.282, 0.3569], ["O", 0.5526, 0.883, 0.1882], ["O", 0.6583, 0.3076, 0.9226], ["O", 0.2511, 0.2141, 0.1711], ["Zr", 0.0673, 0.9222, 0.4036], ["O", 0.2937, 0.7761, 0.8365], ["O", 0.7749, 0.0217, 0.2401], ["O", 0.0419, 0.6163, 0.3289], ["O", 0.0029, 0.4672, 0.6774], ["O", 0.7725, 0.5482, 0.3694], ["Zr", 0.5551, 0.6937, 0.1067], ["Zr", 0.9169, 0.3082, 0.5954], ["Zr", 0.206, 0.1198, 0.6523], ["Zr", 0.2518, 0.1445, 0.9949], ["O", 0.6574, 0.5293, 0.1171], ["Ca", 0.3679, 0.4402, 0.0046], ["Zr", 0.9183, 0.4737, 0.283], ["O", 0.6834, 0.8006, 0.0225], ["Zr", 0.9941, 0.9461, 0.079], ["O", 0.3023, 0.9316, 0.6236], ["Zr", 0.47, 0.6142, 0.786], ["O", 0.4205, 0.8498, 0.4042], ["Ca", 0.9357, 0.131, 0.8475], ["O", 0.4891, 0.4249, 0.7838], ["O", 0.3977, 0.6809, 0.6228], ["Zr", 0.2348, 0.7591, 0.661], ["O", 0.8138, 0.1983, 0.4777], ["O", 0.592, 0.2544, 0.6544], ["O", 0.4779, 0.6117, 0.9673], ["O", 0.347, 0.1527, 0.5335], ["O", 0.0241, 0.0079, 0.2466], ["O", 0.0464, 0.5332, 0.8981], ["Zr", 0.2106, 0.6623, 0.2384], ["O", 0.9127, 0.5126, 0.1068], ["O", 0.7948, 0.496, 0.8756], ["O", 0.5521, 0.5076, 0.4735], ["Zr", 0.7668, 0.3985, 0.0341], ["Zr", 0.6711, 0.3957, 0.7586], ["Ca", 0.4177, 0.9341, 0.8226], ["O", 0.0731, 0.7242, 0.7678], ["O", 0.8081, 0.2276, 0.7231], ["O", 0.5399, 0.0199, 0.6642], ["O", 0.1995, 0.8436, 0.2893], ["Zr", 0.6688, 0.9909, 0.0897]]}, "run_times": ["r²SCAN and HSE06 on the channel's crystal in our DFT code (8 atoms): 8 s on 16 vCPUs (Intel Xeon).", "melt, quench and vibrations of the glass with PET-MAD, 6 runs (98 atoms): 1,842 to 2,009 s each on 4 vCPUs (AMD EPYC).", "r²SCAN relaxation of the glass in our DFT code, 6 runs (98 atoms): 168 to 707 s each on 16 vCPUs (AMD EPYC, Intel Xeon).", "levels of the glass in our DFT code, once with HSE06 and twice with dielectric-dependent PBE0, 6 runs (98 atoms): 200 to 255 s each on 16 vCPUs (AMD EPYC).", "melt and quench of the insulator on the channel with PET-MAD, 10 runs (278 atoms): 494 to 1,716 s each on 16 vCPUs (AMD EPYC, Intel Xeon).", "r²SCAN relaxation of the stack in our DFT code, 10 runs (374 atoms): 199 to 509 s each on 16 vCPUs (Intel Xeon)."]}